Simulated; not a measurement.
{"formula": "Na", "space_group": "R-3m", "property": "Bader charges", "method": {"name": "r²SCAN, with Bader's analysis of the density", "program": "our DFT code", "known_error": "In our tests on over 100 crystals, our DFT code's and VASP's mean charges of an element differed by 0.01 e in the median, and by about 0.3 e at most, in perchlorates, where our DFT code's match a calculation with all the electrons."}, "notes": ["A Bader charge is not an oxidation state: in a salt it's usually smaller, and in an alloy it also counts how the atoms share the space.", "Our own script averages the atoms' charges, and gives any maximum of the density on a bond between two like atoms of a non-metal or metalloid to those atoms.", "Electrons between the atoms, as in an electride, count as an atom's unless the density has a maximum there."], "caution": "Some of these results are doubtful; see the notes after them.", "structure": {"cell": {"a": 3.77, "c": 27.604}, "sites": [["Na", "3a", 0, 0, 0], ["Na", "6c", 0, 0, 0.2222]], "relaxed_in": "r²SCAN", "starting_structure": "a calculated one from the Materials Project"}, "values": {"mean_charges_e": {"Na": null}, "mean_basin_volumes_Å3": {"Na": 26.8}, "electrons_outside_the_atoms_per_formula_unit": null}, "ground_state": {"method": "r²SCAN", "program": "our DFT code", "energy_above_hull_meV_per_atom": 0, "magnetic_order": "none"}, "notes_on_the_results": {"notes": ["The density has maxima away from the nuclei, whose 0.33 electrons per formula unit belong to no atom.", "Some are so faint that a small change of the density could remove them. Na has +0.33 e with them and about +0.00 without, so its charge is not settled.", "The basins leave out 29% of the cell, where the density is under 0.001 electrons per bohr³ or belongs to no atom."]}, "run_times": {"this_property": ["Our DFT code, r²SCAN single point with Bader charges (3 atoms, 2,700 k-points): 10 s on 4 vCPUs (AMD EPYC)."]}}